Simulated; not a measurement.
{"formula": "Ba3BiAs", "space_group": "Cmmm", "property": "electric field gradients and quadrupole couplings", "method": {"name": "r²SCAN+rVV10", "program": "dft", "known_error": "In our tests on 74 crystals, 83 quadrupole couplings of various elements lay typically 10% from the measured ones, and within 25% four times in five, though small ones can be far off."}, "notes": ["The gradients are for atoms at rest. Vzz is the tensor's principal value of largest size. A coupling is the size of eQVzz/h, for the isotope's tabulated quadrupole moment Q (Stone, IAEA, INDC(NDS)-0833, 2021, and for Bi arXiv:2503.19488). A site's number counts its element's sites in the structure's order. The gradients are calculated with harder PAW data than usual, which can change the gradients at elements other than Bi by about a tenth.", "Spin–orbit coupling is left out, which can move the gradients at and beside Bi. In our tests it moved some heavy elements' by next to nothing, and Bi's in Bi₂Se₃ by over half."], "caution": "Some of these results are doubtful; see the notes after them.", "structure": {"cell": {"a": 11.194, "b": 16.397, "c": 4.761}, "sites": [["Ba", "4i", 0, 0.3454, 0], ["Ba", "8q", 0.189, 0.1177, 0.5], ["Bi", "2a", 0, 0, 0], ["Bi", "2c", 0.5, 0, 0.5], ["As", "4e", 0.25, 0.25, 0]], "relaxed_in": "r²SCAN+rVV10", "starting_structure": "a calculated one from the Alexandria database"}, "values": {"sites": {"Ba1": {"Vzz_1e21_V_per_m2": 10.3, "asymmetry": 0.27, "isotope": "137Ba", "quadrupole_coupling_size_MHz": 58.7, "highest_NQR_line_MHz": 29.7}, "Ba2": {"Vzz_1e21_V_per_m2": 16.7, "asymmetry": 0.32, "isotope": "137Ba", "quadrupole_coupling_size_MHz": 95.4, "highest_NQR_line_MHz": 48.5}, "Bi1": {"Vzz_1e21_V_per_m2": -6.95, "asymmetry": 0.68, "Vzz_axis": "along c", "isotope": "209Bi", "quadrupole_coupling_size_MHz": 71.0, "highest_NQR_line_MHz": 11.4}, "Bi2": {"Vzz_1e21_V_per_m2": -37.3, "asymmetry": 0.78, "Vzz_axis": "along c", "isotope": "209Bi", "quadrupole_coupling_size_MHz": 381, "highest_NQR_line_MHz": 60.2}, "As": {"Vzz_1e21_V_per_m2": -3.75, "asymmetry": 0.23, "isotope": "75As", "quadrupole_coupling_size_MHz": 28.2, "highest_NQR_line_MHz": 14.2}}}, "ground_state": {"method": "r²SCAN+rVV10", "program": "dft", "energy_above_hull_meV_per_atom": 98, "magnetic_order": "none"}, "notes_on_the_results": {"notes": ["By Löwdin's projections, Bi1's p orbital along the axis of Vzz holds 1.30 electrons, and the two across it 1.33 each on average; Bi2's p orbital along the axis of Vzz holds 1.40 electrons, and the two across it 1.29 each on average. These counts move charge from anions to cations, so they compare only between sites with like neighbours, and to about 0.03 electron. In our tests an imbalance of under 0.2 electron followed the gradient poorly.", "At Ba1, Ba2 and As, a coarser mesh of k-points may change the gradient by up to a quarter, or by 0.04 × 10²¹ V/m² where it is small.", "The remaining notes are on the crystal's structure and ground state.", "The crystal lies 98 meV per atom above another structure of this formula, one from our own calculations in space group Pnma.", "The ground state's bands, in r²SCAN+rVV10, touch or overlap only slightly, and that functional can close a real gap."]}, "run_times": {"this_property": ["r²SCAN+rVV10 single point with electric field gradients, 2 runs (10 atoms, 800 eV cutoff): 38 s (432 k-points) and 71 s (960 k-points) on 16 vCPUs (AMD EPYC).", "r²SCAN+rVV10 single point (10 atoms, 210 k-points): 20 s on 16 vCPUs (AMD EPYC).", "Together these used 34 vCPU-minutes."]}}